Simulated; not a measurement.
{"formula": "PrInO3", "space_group": "Pnma", "property": "point defect", "of": {"defect": "O vacancy", "site": ["O", "8d", 0.1971, 0.5618, 0.6945]}, "method": {"name": "DD-RSH-CAM supercell at one k-point, with the atoms held where r²SCAN left them after a search in PBEsol, and corrected for its size", "program": "VASP 6.6.1, with our DFT code for the band gap and the permittivities, and pydefect 0.10.1 for the correction", "known_error": "Seven anion vacancies' levels were 0.2 eV from measured ones on average."}, "notes": ["The remaining notes are on the crystal's structure and ground state.", "Pr is calculated as trivalent, with its 4f electrons held in the core, so their moment and levels are left out. Its PAW file is pslibrary's, regenerated with an added f projector that was set by agreement with VASP.", "Pr's filled 4f level can really lie above the anions' bands, and narrow the gap greatly.", "The gap in r²SCAN is usually too narrow, unless a real 4f level lies inside it."], "caution": "Some of these results are doubtful; see the notes after them.", "values": {"host_band_gap_eV": 5.25, "stable_charges": [2, 1, 0], "further_charges_may_be_stable": true, "transition_levels": [{"charges": "+2/+1", "above_valence_band_eV": 3.41, "below_conduction_band_eV": 1.83}, {"charges": "+1/0", "above_valence_band_eV": 3.45, "below_conduction_band_eV": 1.79}]}, "structure": {"cell": {"a": 5.958, "b": 8.205, "c": 5.676}, "sites": [["Pr", "4c", 0.0606, 0.25, 0.4812], ["In", "4a", 0, 0, 0], ["O", "4c", 0.4526, 0.25, 0.6182], ["O", "8d", 0.1971, 0.5618, 0.6945]], "relaxed_in": "r²SCAN", "starting_structure": "a calculated one from the Materials Project"}, "ground_state": {"method": "r²SCAN", "program": "our DFT code", "energy_above_hull_meV_per_atom": 0, "magnetic_order_without_4f_moments": "none"}, "notes_on_the_results": {"notes": ["Charges from +2 to 0 were calculated, in a supercell of 80 atoms whose images lie 11.4 Å apart. There, at one mean-value k-point, away from Γ, VASP relaxed seven defect structures with PBEsol, and then, with r²SCAN, the best at each charge that the defect held. A relaxation stops, often at its first step in the second functional, once it is predicted to gain under 4 meV more in the first or 8 meV in the second, and that gain is counted. One that runs out of steps may have up to 50 meV left. The size correction (after Kumagai and Oba) uses a static permittivity of 18 to 22 by axis. Of two sites it is on the one that is lowest at a charge of +2, by 0.08 eV in PBEsol. Its other charges were started only there, and on another site its levels may differ.", "VASP then ran DD-RSH-CAM on three of the defect's structures and on the perfect cell, with the atoms held. Those are the states that were stable in r²SCAN or might become so, and the hybrid hasn't tested any other charge. The valence-band top is the perfect cell's highest level, moved by r²SCAN's step from its k-point to the true top, and the gap of 5.2 eV is DD-RSH-CAM's by our DFT code. The 4f electrons of Pr are held in the core, so any band edge, level or trapping that they would bring is left out. DD-RSH-CAM's share of exact exchange falls from 100% at short range to 23% at long range, which is the inverse of the crystal's electronic permittivity, and is half way between at 0.3 Å.", "As the Fermi level rises through the gap, the defect's charge goes from +2 to +1, then 0. (+2/+1) lies 3.41 eV above the valence-band top and 1.83 eV below the conduction-band bottom. (+1/0) lies 3.45 eV above the valence-band top and 1.79 eV below the conduction-band bottom. No negative state was found to be stable in the gap.", "Counting from the valence-band top, the study from r²SCAN's energies, in HSE06's gap of 4.2 eV, has (+2/+1) at 2.55 eV; (+1/0) at 2.69 eV. That puts (+2/+1) 1.66 eV and (+1/0) 1.52 eV below HSE06's conduction-band bottom.", "At a charge of +2, its 2 nearest In (at first 2.17 Å away) move about 0.2 Å outwards, and its nearest Pr (at first 2.40 Å away) moves about 0.2 Å outwards. At a charge of +1, with one unpaired electron and 48% of the atoms' spin on two In, two O and one Pr, its 2 nearest In (at first 2.17 Å away) move by under 0.05 Å on average, and its nearest Pr (at first 2.40 Å away) moves about 0.15 Å outwards. At a charge of 0, its 2 nearest In (at first 2.17 Å away) move about 0.25 Å inwards, and its nearest Pr (at first 2.40 Å away) moves about 0.1 Å outwards.", "At a charge of +1, DD-RSH-CAM leaves a force of 0.8 eV/Å, net of any in the perfect cell, on an atom, so that state might gain up to some tenths of an eV by relaxing.", "No run was made at a negative charge, since the search stops where PBEsol shows no level of the defect's own for more electrons, so such a state isn't ruled out.", "The charge +1 is stable by only 0.02 eV, which is within this method's error, so it may not be stable at all. In our tests on nine oxides of Zn, Cd or main-group metals, DD-RSH-CAM's gap was always wider than the measured one, by 0.7 eV on average. So this gap may be too wide, and levels may lie nearer one edge or both than is given.", "The remaining notes are on the crystal's structure and ground state.", "Learned potentials relaxed some other structures of this formula and put them higher, and DFT didn't calculate them, so one may still be lower."]}, "run_times": {"this_property": ["Our DFT code, r²SCAN DFPT permittivity and Born charges with their ground state (20 atoms, 36 k-points, 144-point k-mesh for the field's response in a reduced basis): 7.0 min on 4 vCPUs (Intel Xeon 6975P-C).", "Our DFT code, RPA@r²SCAN dielectric matrix at one q-point with its ground state (20 atoms, 2 k-points, 1,158 empty bands, 150 eV screening cutoff): 16 s on 16 vCPUs (AMD EPYC).", "Our DFT code, DD-RSH-CAM single point (20 atoms, 24 k-points): 29 s on 16 vCPUs (AMD EPYC).", "Our DFT code, DD-RSH-CAM's screened stand-in single point with band energies (20 atoms, 24 k-points, bands at 2 k-points): 2.5 min on 16 vCPUs (Intel Xeon).", "Our DFT code, r²SCAN single point (20 atoms, 36 k-points): 7 s on 4 vCPUs (AMD EPYC 9R45).", "Our DFT code, HSE06 single point with band energies (20 atoms, 24 k-points, bands at 2 k-points): 57 s on 16 vCPUs (AMD EPYC).", "Our DFT code, r²SCAN single point with band energies (20 atoms, 64 k-points, bands at 4 k-points): 18 s on 4 vCPUs (Intel Xeon 6975P-C).", "Our DFT code, r²SCAN DFPT Γ-point phonons, permittivity and Born charges with their ground state (20 atoms, 36 k-points, 144-point k-mesh for the field's response in a reduced basis): 27 min on 4 vCPUs (Intel Xeon 6975P-C).", "pydefect, finite-size charge corrections, 9 runs: 1 to 3 s each on 4 vCPUs (AMD EPYC), summing to 22 s.", "Its runs, timed or not, include those on the perfect crystal, and the semilocal search for the defect's structures."]}}